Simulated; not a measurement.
{"formula": "CuNiCr2O8", "space_group": "C2/m", "property": "surface energy and band edges", "of": {"face": "(1 0 0)", "termination": "O, with O at 0.10 Å and Cr at 0.99 Å beneath it as cut"}, "method": {"name": "r²SCAN+U (U = 2.4 eV on Ni and 1 eV on Cr) on a slab, with HSE06 for the band edges that are marked so", "program": "dft", "known_error": "Magnets with a gap are untested, and on ten faces of other crystals ionisation energies were on average 0.8 eV too low in r²SCAN and 0.4 eV off in HSE06, and up to 1.7 and 1.1 too low. No slab in those tests had a U."}, "notes": ["The slab was started in the crystal's magnetic order, and no other was tried at the face.", "The band edges are the crystal's own, and leave out the face's states in the gap.", "The moments are sizes, for each element's outermost atoms, however deep those lie. Each is within a sphere whose radius is about 0.4 of its atom's shortest bond, so a change in that bond at the face changes the value by that alone.", "The cut isn't flat, but goes round some atoms.", "The cut breaks 5.8 Cu–O (1.89 Å) and 5.8 Ni–O (2.00 Å) bonds per nm², for the two new faces together.", "With a U, the d or f electrons at a face may have several states, and no other was sought.", "The slab is bare and stoichiometric. A learned potential (PET-OMat) chose its cut and starting positions, from which r²SCAN+U relaxed it, with its middle held. A reconstruction may have been missed.", "The remaining notes are on the crystal's structure and ground state.", "r²SCAN binds monovalent Cu in oxides too weakly against divalent Cu and the metal, by about 0.1 eV for each Cu atom in our test against measurement. So it makes Cu₂O unstable against CuO and Cu, though the real one is stable.", "r²SCAN+U can choose the wrong magnetic order, or give one to a crystal that really has none."], "caution": "Some of these results are doubtful; see the notes after them.", "structure": {"cell": {"a": 8.109, "b": 5.484, "c": 6.305, "beta": 92.02}, "sites": [["Cu", "2a", 0, 0, 0], ["Ni", "2c", 0, 0, 0.5], ["Cr", "4i", 0.354, 0, 0.2566], ["O", "4i", 0.2321, 0, 0.0448], ["O", "4i", 0.244, 0, 0.4637], ["O", "8j", 0.0282, 0.2486, 0.7424]], "relaxed_in": "r²SCAN+U (U = 2.4 eV on Ni and 1 eV on Cr)", "starting_structure": "a calculated one, made by putting other elements into a structure from the Materials Project or the Crystallography Open Database and relaxing it with the learned potential PET-OMat", "slab": {"atoms": 72, "thickness_A": 24.3, "surface_cell": {"a": 5.48, "b": 6.31, "gamma": 90.0}}}, "values": {"surface_energy_J_per_m2": 0.71, "ionisation_energy_eV": 7.63, "electron_affinity_eV": 7.11, "ionisation_energy_hse06_eV": 8.8, "electron_affinity_hse06_eV": 6.29, "gap_at_face_eV": 0.18, "empty_surface_states_below_conduction_bottom_eV": 0.35, "tensile_surface_stress_averaged_over_directions_N_per_m": 4.7, "outer_atoms_move_out_from_slab_middle_A": {"O": 0.06}, "moment_within_spheres_of_topmost_atoms_μB": {"Ni": 1.66, "Cu": 0.65}, "their_moment_within_spheres_in_the_crystal_μB": {"Ni": 1.65, "Cu": 0.65}}, "ground_state": {"method": "r²SCAN+U", "program": "dft", "energy_above_hull_meV_per_atom": 2, "magnetic_order": "antiferromagnetic", "kind_of_order_is_decided_in_this_method": false}, "notes_on_the_results": {"notes": ["The surface energy isn't converged with thickness, or else the two slabs' spins or orbitals are in different states: a thinner slab gives 0.6 J/m².", "The remaining notes are on the crystal's structure and ground state.", "The magnetic order is undecided, since the lowest states are too close to rank with confidence.", "The gap depends on the order: in r²SCAN+U and on the same k-points, another state, with a net moment of 1.0 μB per formula unit, has a gap that is 0.10 eV narrower.", "The crystal has moments on Cu, which has no U, and in our tests on such compounds the gap in r²SCAN+U was typically a third of HSE06's."]}, "run_times": {"this_property": ["The learned potential PET-OMat, first guess at the structure, which DFT may not use (24 atoms): 10 s on 4 vCPUs (AMD EPYC).", "The learned potential PET-OMat, screening and relaxations of candidate slabs, 4 runs: from 2.9 min (at most 96 atoms, 1 face) to 15 min (at most 96 atoms, 12 faces) on 16 vCPUs (AMD EPYC), summing to 28 min.", "r²SCAN+U relaxation in a fixed cell, 5 runs (spin-polarised, cell with vacuum): from 31 min (120 atoms, 6 k-points, 5 steps) to 2.1 h (168 atoms, 6 k-points, 8 steps) on 32 vCPUs, summing to 6.1 h.", "r²SCAN+U relaxation in a fixed cell, 3 runs (spin-polarised, cell with vacuum): from 17 min (48 atoms, 20 k-points, 5 steps) to 49 min (72 atoms, 20 k-points, 6 steps) on 16 vCPUs (AMD EPYC), summing to 89 min.", "r²SCAN+U single point, 5 runs (spin-polarised, cell with vacuum): from 10 min (120 atoms, 15 k-points) to 34 min (168 atoms, 9 k-points) on 32 vCPUs, summing to 94 min.", "r²SCAN+U single point, 10 runs (spin-polarised): from 60 s (24 atoms, 150 k-points) to 37 min (72 atoms, 30 k-points, cell with vacuum) on 16 vCPUs, summing to 2.1 h.", "r²SCAN+U single point with band energies, out of memory (168 atoms, 9 k-points, bands at 14 k-points, spin-polarised, cell with vacuum): 46 min on 32 vCPUs (Intel Xeon).", "HSE06 single point with band energies (24 atoms, 24 k-points, bands at 1 k-point, spin-polarised): 4.0 min on 16 vCPUs (AMD EPYC).", "r²SCAN+U single point with band energies (24 atoms, 24 k-points, bands at 1 k-point, spin-polarised): 62 s on 4 vCPUs (AMD EPYC).", "r²SCAN+U single point with band energies, 2 runs (spin-polarised, cell with vacuum): 11 min (120 atoms, 15 k-points, bands at 17 k-points) and 37 min (168 atoms, 9 k-points, bands at 14 k-points) on 32 vCPUs (AMD EPYC).", "r²SCAN+U single point with band energies, 2 runs (spin-polarised): 45 s (24 atoms, 72 k-points, bands at 1 k-point) and 43 min (72 atoms, 30 k-points, bands at 22 k-points, cell with vacuum) on 16 vCPUs.", "HSE06 single point, with its SCF unconverged, 2 runs (120 atoms, 4 k-points, spin-polarised, cell with vacuum): 42 to 86 min each on 32 vCPUs.", "HSE06 single point, 3 runs (spin-polarised, cell with vacuum): from 86 min (72 atoms, 6 k-points) to 4.8 h (120 atoms, 4 k-points) on 32 vCPUs, summing to 9.1 h.", "HSE06 single point (48 atoms, 9 k-points, spin-polarised, cell with vacuum): 39 min on 16 vCPUs (AMD EPYC).", "Together these used 742 vCPU-hours.", "These runs were for 4 cuts of its faces together."]}}